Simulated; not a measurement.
{"title": "Selective deposition: binding and first reactions of HfCl₄ [hafnium tetrachloride] on bare C54-TiSi₂(001)", "notation": "A star marks what is bound to the surface.", "series": [{"series": "Selective deposition: HfCl₄ [hafnium tetrachloride] on each surface", "what_changes": "the surface"}, {"series": "Selective deposition: each precursor on bare C54-TiSi₂(001)", "what_changes": "the precursor"}], "method": {"slab": "The slab was cut from the bulk crystal, with 4 atomic layers. The lowest 2 are held at the bulk's places. For this record DFT relaxed all but the 48 held atoms of the slab's 96 (Ti₃₂Si₆₄), in a periodic cell of 12.55 by 12.62 Å at 98° (1.57 nm²) that is 25 Å high.", "dft": "Plane-wave PAW DFT, with a cutoff of 510 eV (around which the plane waves fade out), a 3×3 mesh of k-points centred on Γ, Gaussian smearing of 0.2 eV and a dipole correction. Each gas is one molecule in a box, at the same cutoff. Structures were converged on r²SCAN+rVV10's own forces, to 0.03 eV/Å unless a doubt says otherwise, by our optimiser, in which a learned potential only chooses the next point. Each energy is then a single point with a search for lower electronic states, magnetic ones included. The values in optB88-vdW, rev-vdW-DF2 and RPBE are such single points on r²SCAN+rVV10's structures, and not those methods' own minima or saddles. RPBE has no dispersion term, so can put a state that dispersion binds, as it does a large adsorbed molecule, far too high.", "search_for_poses": "Poses of the whole molecule were proposed by the learned potential PET-MAD-S 1.6.0 and another learned potential, from 208 starts and by brief heating. DFT relaxed 6 of the lowest. The bound state is the lowest that stayed whole, of those and of the reactions' own starts, and a lower one may exist.", "search_for_reactions": "The sorts of reaction were chosen by rule, from the molecule's groups and the face's sites. Each was searched with the potential PET-MAD (PET-MAD-S 1.6, learned from r²SCAN without spin), with D3(BJ) added, from many docked starts at a few sites of each kind and from the lowest poses, by climbing from half-made bonds and by driving them. DFT followed the likeliest paths of the likeliest sorts, going by their tops and by how firmly their products are held. A product is its own path's, and a lower one may lie at another site. A saddle has a negative curvature in DFT, and was followed down on both sides. No barrier was searched for between the gas, the bound state and a path's own start. A lower path, or another reaction altogether, may exist.", "warnings": "The optimiser's points go through the program's interface for dynamics, which can warn of a trajectory's energy whenever the search jumps to an unrelated structure. A real change of electronic state at a given structure shows against its single point, and is then listed as a doubt.", "states": "All of these are r²SCAN+rVV10's, unless a key names another method. An atom's number is its place in the cell, and a bonded neighbour is any atom within about 1.3 times the sum of the covalent radii, which at a saddle can be a mere contact. Energies count from the surface before the step, with any arriving gas far away. An imaginary wavenumber is from DFT's curvature along a direction that the optimiser's model gave, so its size is a lower limit. Where a molecule has no bound empty level, its LUMO is a state of its box. The dipole is the whole cell's, and is positive where its positive end is on top. Positions are those of the molecule and the atoms that hold it, with the vacuum along +z."}, "known_errors": ["This method's transition states missed our check against measurements: r²SCAN+rVV10 put 18 of 19, mostly of small molecules on silicon and metals, lower against the gas than experiments do, and was off by 0.38 eV on average (76% of their mean size, or 3.7 decades in a rate at 250 °C), and rev-vdW-DF2 by 0.30 eV (59%). A second check judged r²SCAN+rVV10's mean errors by pass marks that we fixed beforehand. Its measurements are mostly of small molecules, and its desorptions mostly of weakly bound ones, near 200 K. The 55 free-energy barriers to desorption from metals were 22% off, mostly too high, which passes, but is no better than guessing one value for all (rev-vdW-DF2 was 30% off, mostly too low, and misses). Without Au and Ag r²SCAN+rVV10's error is 32%, which would miss. The 31 on bare oxides and graphite were 18% off, which passes (rev-vdW-DF2 was 29% off, and misses). The 20 prefactors of desorption were 1.5 decades off, mostly too high, which only just passes, but is no better than guessing one value for all. The 16 free-energy barriers to a first reaction on metals were 26% off, mostly too low, which misses (rev-vdW-DF2 was 26% off, mostly too low, and misses). The 14 free-energy barriers to a layer's decomposition on metals were 51% off, mostly too high, which misses, and is no better than guessing one value for all (rev-vdW-DF2 was 50% off, and misses). The worst was four times too high, in a perfect layer that left its fragments no free site, and 3 more layers gave no value. The 10 chances that a precursor reacts at a collision were 4.2 decades off, too high in 8, which misses, and is no better than guessing one value for all (rev-vdW-DF2 was 4.0 decades off, too high in 8, and misses). About half of those references are our estimates from the dose that saturates a face, whereas the calculation is for its best site. The 12 chances that H₂ or CH₄ reacts at a collision with a metal were 1.6 decades off, too high in 12, which passes (rev-vdW-DF2 was 1.0 decades off, too high in 10, and passes). The 43 full layers' densities were 27% off, which misses. On metals the outcome was right for 42 of 43 molecules that react on heating, and 18 of 27 that leave whole, which misses. Another 5 of its slowest cases hadn't ended. No rate was checked for a precursor of Mo, Ru or Hf, on a native oxide, or for any precursor on a layer.", "In r²SCAN+rVV10, 39 bound states moved by 0.02 eV on average (1% of the binding), and by 0.2 eV at most. The tops of 34 fastest reactions moved by 0.11 eV (11% of the barrier): four were lower by 0.1 to 0.5 eV, and three were higher, the worst by 0.8 and 1.2 eV. Once a slower reaction's top fell by 0.5 eV, which made it the fastest. Both searches share their potentials and their rules for sites, so they can miss the same path.", "Outside the rates, energies are electronic ones, extrapolated to no smearing, with no zero-point, thermal or entropy terms and no spin–orbit coupling. They hold for this slab and coverage, and the slab's size wasn't varied for this case.", "The face is one ideal slab, without steps, defects or impurities other than any that its description names, and it carries one such molecule in each cell.", "These are calculated steps on ideal slabs, and no forecast of whether or where a film grows, even where the methods agree. A rule that we built on such steps called 22 of 50 published cases of selective deposition rightly (44%), where always saying “no selectivity” gets 25.", "The TiSi₂(001) slab isn't in its lowest form. The values here count from the slab as it was prepared, unless they say otherwise. We didn't test whether a state has taken a lower form."], "binding": {"value": {"quantity": "adsorption energy, which is negative where it binds. With its sign turned it's the barrier to desorption, if none lies in the way of adsorption", "eV": {"r²SCAN+rVV10": -3.52, "optB88-vdW": -3.3, "rev-vdW-DF2": -3.29, "RPBE": -1.71}, "agreement": "The slab's 3 methods with dispersion agree on the sign, and span 0.23 eV, or 7% of r²SCAN+rVV10's value. RPBE, without dispersion, has the same sign as r²SCAN+rVV10."}, "relaxed_poses_above_the_lowest_in_r²SCAN+rVV10_eV": "0.00, 0.02, 0.02, 0.03, 0.22, 0.22. These are the relaxations' own energies, before any search for a lower magnetic state.", "held_by": "2 bonds between its Hf and the face's Si and 3 bonds between its Cl and the face's Ti", "shortest_distances_Å": {"its Hf to the face's Si": 2.61, "its Cl to the face's Ti": 2.43}, "its_most_stretched_bond": "Hf–Cl, by 18%", "states": {"the surface alone": {"bonded_neighbours_Å": {"Si81": "Si93 2.51, Si58 2.60, Si90 2.72, Si94 2.84, Ti49 2.55, Ti77 2.70, Ti73 2.79, Ti74 2.80", "Si94": "Si82 2.51, Si70 2.60, Si85 2.72, Si81 2.84, Ti50 2.55, Ti74 2.70, Ti78 2.79, Ti77 2.80"}, "bader_charges_e": {"Si81": -0.58, "Si94": -0.58}, "work_function_eV": 3.84, "dipole_e_Å": 0.05}, "the free molecule": {"bonded_neighbours_Å": {"Hf97": "Cl101 2.30, Cl98 2.30, Cl100 2.30, Cl99 2.30"}, "bader_charges_e": {"Hf97": 2.39}, "homo_lumo_gap_eV": {"r²SCAN+rVV10": 5.88}}, "the bound molecule": {"bonded_neighbours_Å": {"Si81": "Si58 2.53, Si94 2.65, Si90 2.70, Hf97 2.62, Ti49 2.63, Ti74 2.71, Ti73 2.79, Ti77 2.80", "Si94": "Si70 2.39, Si81 2.65, Si85 2.71, Ti50 2.50, Ti77 2.62, Ti74 2.75, Ti78 2.75, Hf97 2.61", "Hf97": "Cl99 2.39, Cl101 2.50, Cl100 2.50, Cl98 2.71, Si94 2.61, Si81 2.62"}, "bader_charges_e": {"Si81": -0.73, "Si94": -0.74, "Hf97": 1.93, "sum over the atoms from the gas": -0.84}, "work_function_eV": 4.54, "dipole_e_Å": -0.58}}, "vibrations": {"method": "r²SCAN+rVV10, harmonic, with imaginary wavenumbers written as negative", "moving_atoms": "Cl4HfSi2", "zero_point_energy_less_the_reactants_eV": 0.04, "wavenumbers_per_cm": [396, 334, 321, 301, 276, 273, 247, 216, 212, 204, 194, 179, 146, 129, 124, 110, 97, 71, 61, 56, 36]}, "positions_Å": "Ti74 4.11 -0.77 12.50; Ti77 4.96 3.89 12.51; Ti78 8.43 0.79 12.56; Si81 3.14 1.76 12.53; Si94 5.76 1.41 12.28; Hf97 4.67 1.52 14.65; Cl98 7.30 0.89 14.88; Cl99 2.72 1.90 15.97; Cl100 5.34 3.92 14.93; Cl101 4.35 -0.94 14.91"}, "reactions": [{"sort": "scission of its Hf–Cl bond", "equation": "HfCl₄ → HfCl₃* + Cl*", "reacting_bonds": {"where_the_path's_search_began": "over one Ti atom", "bonds_to_break": ["Hf97–Cl98"], "pairs_that_the_search_drew_together": ["Hf97–Ti77", "Cl98–Ti77"]}, "outcome": "Two saddles were found on the path.", "doubts": ["Some of these results are doubtful; see the notes after them."], "values": [{"quantity": "barrier, from the bound molecule to the highest saddle", "eV": {"r²SCAN+rVV10": 0.12, "optB88-vdW": 0.08, "rev-vdW-DF2": 0.07, "RPBE": 0.12}, "agreement": "The slab's 3 methods with dispersion span 0.05 eV, or 42% of r²SCAN+rVV10's value."}, {"quantity": "energy of the highest saddle, from the reactants apart", "eV": {"r²SCAN+rVV10": -3.4, "optB88-vdW": -3.22, "rev-vdW-DF2": -3.22, "RPBE": -1.59}, "agreement": "The slab's 3 methods with dispersion agree on the sign, and span 0.18 eV, or 5% of r²SCAN+rVV10's value. RPBE, without dispersion, has the same sign as r²SCAN+rVV10."}, {"quantity": "reaction energy with all the products on the surface, from the reactants apart", "eV": {"r²SCAN+rVV10": -3.41, "optB88-vdW": -3.22, "rev-vdW-DF2": -3.22, "RPBE": -1.62}, "agreement": "The slab's 3 methods with dispersion agree on the sign, and span 0.19 eV, or 6% of r²SCAN+rVV10's value. RPBE, without dispersion, has the same sign as r²SCAN+rVV10."}], "states": [{"state": "the path's start", "is": "a minimum", "energy_eV": -3.52, "lengths_Å": {"Hf97–Cl98": 2.71, "Hf97–Ti77": 4.36, "Cl98–Ti77": 2.58}, "bonded_neighbours_Å": {"Ti77": "Cl98 2.58, 8 Si at 2.59 to 2.83", "Hf97": "Cl100 2.39, Cl99 2.50, Cl101 2.50, Cl98 2.71, Si93 2.61, Si83 2.62", "Cl98": "Ti77 2.58, Hf97 2.71"}, "bader_charges_e": {"Ti77": 1.34, "Hf97": 1.93, "Cl98": -0.71, "sum over the atoms from the gas": -0.84}, "work_function_eV": 4.54, "dipole_e_Å": -0.58, "other_bonds_since_the_reactants": "Ti73–Cl99, Ti79–Cl101, Si83–Hf97, Si85–Si91, Si88–Si90 and Si93–Hf97 formed, and Si81–Si93, Si82–Si94 and Si84–Si96 parted"}, {"state": "saddle 1", "is": "a saddle", "energy_eV": -3.49, "lengths_Å": {"Hf97–Cl98": 2.76, "Hf97–Ti77": 4.46, "Cl98–Ti77": 2.62}, "imaginary_wavenumber_per_cm": 35, "bonded_neighbours_Å": {"Ti77": "8 Si at 2.59 to 2.85, Cl98 2.62", "Hf97": "Cl99 2.48, Cl101 2.48, Cl100 2.52, Cl98 2.76, Si93 2.57, Si83 2.57", "Cl98": "Ti77 2.62, Hf97 2.76"}, "bader_charges_e": {"Ti77": 1.34, "Hf97": 1.83, "Cl98": -0.72, "sum over the atoms from the gas": -0.99}, "work_function_eV": 4.33, "dipole_e_Å": -0.41, "other_bonds_since_the_reactants": "Ti73–Cl99, Ti79–Cl101, Si83–Hf97, Si85–Si91, Si88–Si90 and Si93–Hf97 formed, and Si81–Si93, Si82–Si94, Si83–Si95 and Si84–Si96 parted"}, {"state": "intermediate 1", "is": "a minimum", "energy_eV": -3.5, "lengths_Å": {"Hf97–Cl98": 2.69, "Hf97–Ti77": 4.51, "Cl98–Ti77": 2.74}, "other_bonds_since_the_reactants": "Ti73–Cl99, Ti75–Cl100, Ti79–Cl101, Si83–Hf97, Si85–Si91, Si88–Si90 and Si93–Hf97 formed, and Si81–Si93, Si82–Si94, Si83–Si95 and Si84–Si96 parted"}, {"state": "saddle 2", "is": "a saddle", "energy_eV": -3.4, "lengths_Å": {"Hf97–Cl98": 4.05, "Hf97–Ti77": 4.89, "Cl98–Ti77": 2.31}, "imaginary_wavenumber_per_cm": 31, "bonded_neighbours_Å": {"Ti77": "Cl98 2.31, 8 Si at 2.63 to 2.88", "Hf97": "Cl101 2.44, Cl99 2.45, Cl100 2.53, Si83 2.48, Si93 2.68", "Cl98": "Ti77 2.31"}, "bader_charges_e": {"Ti77": 1.4, "Hf97": 1.75, "Cl98": -0.67, "sum over the atoms from the gas": -1.03}, "work_function_eV": 4.19, "dipole_e_Å": -0.28, "other_bonds_since_the_reactants": "Ti73–Cl99, Ti75–Cl100, Ti79–Cl101, Si83–Hf97, Si88–Si90 and Si93–Hf97 formed, and Si81–Si93, Si82–Si94 and Si84–Si96 parted"}, {"state": "the path's end", "is": "a minimum", "energy_eV": -3.41, "lengths_Å": {"Hf97–Cl98": 4.35, "Hf97–Ti77": 4.95, "Cl98–Ti77": 2.29}, "bonded_neighbours_Å": {"Ti77": "Cl98 2.29, 8 Si at 2.64 to 2.88", "Hf97": "Cl101 2.44, Cl99 2.45, Cl100 2.52, Si83 2.48, Si93 2.69", "Cl98": "Ti77 2.29"}, "bader_charges_e": {"Ti77": 1.41, "Hf97": 1.75, "Cl98": -0.66, "sum over the atoms from the gas": -1.03}, "work_function_eV": 4.18, "dipole_e_Å": -0.27, "other_bonds_since_the_reactants": "Ti73–Cl99, Ti75–Cl100, Ti79–Cl101, Si83–Hf97, Si88–Si90 and Si93–Hf97 formed, and Si81–Si93 and Si84–Si96 parted"}], "positions_Å": {"saddle 2": "Ti73 0.47 2.37 12.49; Ti75 -3.09 5.44 12.52; Ti77 4.93 3.92 12.58; Ti79 1.35 7.04 12.51; Si83 -0.41 4.88 12.26; Si93 2.19 4.55 12.46; Hf97 0.54 4.79 14.55; Cl98 4.47 3.84 14.84; Cl99 0.55 2.38 15.00; Cl100 -1.88 5.36 14.99; Cl101 1.42 7.02 15.03", "the path's end": "Ti73 0.46 2.37 12.50; Ti75 9.46 5.44 12.49; Ti77 4.95 3.92 12.57; Ti79 1.35 7.04 12.52; Si83 -0.41 4.90 12.26; Si93 2.20 4.53 12.48; Hf97 0.51 4.80 14.56; Cl98 4.75 3.87 14.85; Cl99 0.53 2.39 15.01; Cl100 -1.91 5.37 14.98; Cl101 1.41 7.01 15.04"}, "notes_on_the_results": {"doubts": ["Its product is only a shoulder just past the saddle, and no settled form of it was found.", "Its top has no imaginary vibration among the atoms that were moved, so it's very flat, or needs more of the face to move.", "By the path's start, Si81–Si93, Si82–Si94 and Si84–Si96 parted too. The energies include that.", "By intermediate 1, Si83–Si95 parted too. The energies include that.", "At saddle 2 none of the step's own bonds is clearly forming or breaking: each is either well beyond a bond's length or little changed by the unstable mode, in which Si85 moves most. So it's either a very loose saddle or that of another motion on the way, such as a group's turning. Values that rest on it are this path's, and a better path may lie lower."]}}], "rates": {"about": "Rates are by transition-state theory, from each named method's energies on r²SCAN+rVV10's structures, with a value for each temperature. The spread is the range of the methods' logarithms. rev-vdW-DF2 and optB88-vdW are close kin, so their agreement shows little. Gases are ideal, with their translation, rigid rotation, symmetry number and spin. Calculated vibrations are r²SCAN+rVV10's harmonic ones, of the whole molecule and of the surface's light atoms that it engages. A small imaginary one counts as real, and any under 50 cm⁻¹ is raised to that. Estimated vibrations come from a rule of ours, which turns a gas's rigid motions into soft vibrations and is fitted to calculated ones, so their prefactors are only typical ones. On 919 calculated states, most of them outside that fit, it misses the free energy's thermal part by 12% on average (about 13-fold in a rate at 280 °C), and by far more with bulky ligands, so it's shifted to match a like calculated state where there is one. Every site is taken to cover 0.2 nm², to match the calculated one, to ignore its neighbours and to trap each molecule that strikes it while it's empty. Desorption follows from that by detailed balance. “At once” marks a constant over kT/h, about 10¹³ s⁻¹, where this theory fails and no spread is given. A reaction's rate is how fast an unreacted site is converted for good, if that were its only reaction. A product can fall back until its by-product leaves, or until a further step uses it up, which is assumed to take a second. Only the time that a site spends unreacted is counted, so a rate can exceed that step's. The rate includes the wait for a molecule, so it can't exceed the collisions, and methods that all reach that limit may still differ on the barrier. Tunnelling, other conformers and a weakly bound molecule's free gliding are left out, so the spread isn't the whole error. These are single steps on an ideal face, and not rates of growth.", "celsius": [150, 250, 350, 450], "gas_pressure_Pa": 10, "log10_collisions_with_a_site_per_second": [4.2, 4.1, 4.1, 4.0], "the_whole_molecule": {"vibrations": "calculated", "entropy_of_adsorption_J_per_mol_K_at_250_C_and_1_bar": -194, "desorption": {"log10_prefactor_per_second_at_250_C": 18.0, "arrhenius_activation_energy_eV_at_250_C": {"r²SCAN+rVV10": 3.4, "rev-vdW-DF2": 3.18, "optB88-vdW": 3.19}, "log10_rate_constant_per_second": {"r²SCAN+rVV10": [-22.5, -14.7, -9.5, -5.7], "rev-vdW-DF2": [-19.8, -12.6, -7.7, -4.2], "optB88-vdW": [-19.9, -12.6, -7.7, -4.2], "spread": [2.7, 2.1, 1.8, 1.5]}}, "log10_share_of_sites_taken_if_it_did_not_react": {"r²SCAN+rVV10": [0.0, 0.0, 0.0, 0.0], "rev-vdW-DF2": [0.0, 0.0, 0.0, 0.0], "optB88-vdW": [0.0, 0.0, 0.0, 0.0], "spread": [0.0, 0.0, 0.0, 0.0]}}, "reactions": [{"equation": "HfCl₄ → HfCl₃* + Cl*", "note": "By r²SCAN+rVV10 at 150 °C its product mostly falls back, so its rate rests on the assumed further step, and would be higher if that is quicker, as when its parts move apart on the metal or one of them desorbs.", "vibrations": "calculated and estimated", "over_its_transition_state_from_the_bound_molecule": {"log10_prefactor_per_second_at_250_C": 13.5, "arrhenius_activation_energy_eV_at_250_C": {"r²SCAN+rVV10": 0.16, "rev-vdW-DF2": 0.12, "optB88-vdW": 0.13}, "log10_rate_constant_per_second": {"r²SCAN+rVV10": [11.6, 11.9, 12.2, 12.4], "rev-vdW-DF2": [12.1, 12.4, 12.6, 12.7], "optB88-vdW": [12.0, 12.3, 12.5, 12.6], "spread": [0.5, 0.5, 0.4, 0.3]}}, "log10_reverse_rate_constant_per_second": {"r²SCAN+rVV10": [12.5, 12.6, 12.7, 12.7], "rev-vdW-DF2": [12.5, 12.6, 12.7, 12.8], "optB88-vdW": [12.6, 12.7, 12.8, 12.8], "spread": [0.1, 0.1, 0.1, 0.1]}, "log10_rate_of_first_reaching_its_product_per_site_per_second": {"r²SCAN+rVV10": [4.2, 4.1, 4.1, 4.0], "rev-vdW-DF2": [4.2, 4.1, 4.1, 4.0], "optB88-vdW": [4.2, 4.1, 4.1, 4.0], "spread": [0.0, 0.0, 0.0, 0.0]}, "log10_rate_per_site_per_second": {"r²SCAN+rVV10": [-0.9, -0.6, -0.5, -0.4], "rev-vdW-DF2": [-0.4, -0.3, -0.1, -0.1], "optB88-vdW": [-0.6, -0.4, -0.3, -0.2], "spread": [0.5, 0.3, 0.4, 0.3]}}]}, "notes_on_the_results": {"doubts": ["This four-layer slab takes a slight (2×1) distortion, which is calculated and not a measured one."]}, "run_times": ["placing of the adsorbate's starts, by geometry alone: 4 s on 4 vCPUs (AMD EPYC).", "relaxations with a learned potential, and not DFT, 2 runs (101 atoms): 1 to 10 s each on one shared H100.", "anneals by molecular dynamics, and relaxations with a learned potential, and not DFT, 2 runs (101 atoms): 28 to 36 s each on one shared H100.", "search for poses with the learned potential PET-MAD-S 1.6.0 and D3 (101 atoms): 1,091 s on 16 vCPUs (AMD EPYC).", "r²SCAN+rVV10 relaxation, with the learned potential PET-MAD choosing the steps, 7 runs (96 to 101 atoms): 198 to 494 s each on 16 vCPUs (AMD EPYC).", "r²SCAN+rVV10 single point, with a search for lower electronic states, 7 runs (96 to 101 atoms): 843 to 1,601 s each on 16 vCPUs (AMD EPYC).", "r²SCAN+rVV10 relaxation of a molecule in the DFT code, with the learned potential PET-MAD choosing the steps (5 atoms): 25 s on 8 vCPUs (AMD EPYC).", "r²SCAN+rVV10 single point of a molecule in the DFT code, with a search for lower electronic states (5 atoms): 30 s on 8 vCPUs (AMD EPYC).", "search for the step's paths with the learned potential PET-MAD and D3(BJ) (101 atoms): 2,249 s on 16 vCPUs (AMD EPYC).", "r²SCAN+rVV10 search for saddles and their ends in the DFT code, with the learned potential PET-MAD choosing the steps (101 atoms): 7,605 s on 16 vCPUs (AMD EPYC).", "rev-vdW-DF2 single point of a molecule in the DFT code, with a search for lower electronic states (5 atoms): 24 s on 8 vCPUs (AMD EPYC).", "optB88-vdW single point of a molecule in the DFT code, with a search for lower electronic states (5 atoms): 24 s on 8 vCPUs (AMD EPYC).", "RPBE single point of a molecule in the DFT code, with a search for lower electronic states (5 atoms): 12 s on 8 vCPUs (AMD EPYC).", "rev-vdW-DF2 single point, with a search for lower electronic states, 2 runs (96 to 101 atoms): 256 to 343 s each on 16 vCPUs (AMD EPYC).", "optB88-vdW single point, with a search for lower electronic states, 2 runs (96 to 101 atoms): 296 to 315 s each on 16 vCPUs (AMD EPYC).", "RPBE single point, with a search for lower electronic states, 2 runs (96 to 101 atoms): 264 to 533 s each on 16 vCPUs (AMD EPYC, Intel Xeon).", "rev-vdW-DF2 single points on 4 structures in the DFT code, with a search for lower electronic states (101 atoms): 1,298 s on 16 vCPUs (AMD EPYC).", "optB88-vdW single points on 4 structures in the DFT code, with a search for lower electronic states (101 atoms): 1,321 s on 16 vCPUs (AMD EPYC).", "RPBE single points on 4 structures in the DFT code, with a search for lower electronic states (101 atoms): 1,819 s on 16 vCPUs (Intel Xeon).", "r²SCAN+rVV10 force constants by finite differences in the DFT code, 6 runs (96 to 101 atoms): 378 to 1,866 s each on 16 vCPUs (AMD EPYC).", "r²SCAN+rVV10 force constants by finite differences in the DFT code (5 atoms): 136 s on 8 vCPUs (Intel Xeon)."]}